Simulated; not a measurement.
{"formula": "Na2CrO4", "space_group": "Cmcm", "property": "effective masses", "method": {"name": "r²SCAN without spin–orbit coupling or phonons, as the bare bands' conductivity masses, averaged over each edge's carriers at 300 K", "program": "The DFT code and BoltzTraP2 26.3.1"}, "notes": ["A carrier's mass is the harmonic mean over directions.", "The distance to the next band is the least at one k-point, among the states within 0.1 eV of the edge.", "Coordinates of k are in the reciprocal axes of the conventional cell.", "The remaining notes are on the crystal's structure and ground state.", "In a chromate or an alkali metal's vanadate, the gap in r²SCAN can be too wide, as four were by 15 to 23% in our tests."], "caution": "Some of these results are doubtful; see the notes after them.", "values": {"electron_mass_mₑ": 4.3, "electron_masses_by_direction_mₑ": {"along c": 3.3, "along a": 5.0, "along b": 5.5}, "electron_density_of_states_mass_mₑ": 6.7, "effective_density_of_conduction_states_at_300_K_per_cm3": 4.4e+20, "conduction_bottom_at": "zone-boundary point k = (0, 1, 0)", "distance_to_the_next_conduction_band_eV": 0.0, "hole_mass_mₑ": 4.0, "hole_masses_by_direction_mₑ": {"along a": 3.1, "along b": 4.0, "along c": 5.9}, "hole_density_of_states_mass_mₑ": 3.9, "effective_density_of_valence_states_at_300_K_per_cm3": 1.9e+20, "valence_top_at": "zone-boundary point k = (0, 1, 0)", "distance_to_the_next_valence_band_eV": 0.07}, "structure": {"cell": {"a": 5.839, "b": 9.152, "c": 7.085}, "sites": [["Na", "4a", 0, 0, 0], ["Na", "4c", 0, 0.3139, 0.25], ["Cr", "4c", 0, 0.6458, 0.25], ["O", "8f", 0, 0.2506, 0.5629], ["O", "8g", 0.2297, 0.5405, 0.25]], "relaxed_in": "r²SCAN", "starting_structure": "a measured one from the Crystallography Open Database"}, "ground_state": {"method": "r²SCAN", "program": "dft", "energy_above_hull_meV_per_atom": 0, "magnetic_order": "none"}, "notes_on_the_results": {"on_the_method": {"known_error": "We have no test on bands as narrow as its electrons' and holes', whose masses depend strongly on the functional, and whose real carriers often hop as small polarons."}}, "run_times": {"this_property": ["r²SCAN single point with band energies, 2 runs (14 atoms, 48 k-points): 7 s (bands at 68 k-points) and 12 s (bands at 60 k-points) on 4 vCPUs.", "r²SCAN single point with band energies, 3 runs (14 atoms, 48 k-points): from 10 s (bands at 274 k-points) to 13 s (bands at 320 k-points) on 16 vCPUs (AMD EPYC), summing to 34 s.", "BoltzTraP2, band interpolation and Boltzmann transport (14 atoms, 10 bands, 374 irreducible k-points): 9 s on 4 vCPUs (AMD EPYC).", "Together these used 11 vCPU-minutes."]}}